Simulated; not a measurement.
{"formula": "SnP", "space_group": "I4mm", "property": "electron–phonon coupling and superconductivity", "method": {"name": "Harmonic phonons and their coupling to the electrons by linear response in PBEsol, with spin–orbit coupling, and then the isotropic Eliashberg equations, with an assumed μ* of 0.13, the conventional value (arXiv:cond-mat/9604124), which we take at the phonons' root mean square energy", "program": "dft", "known_error": "In our tests on 11 heavy superconductors it gave 0.4 to 3.4 times the measured transition temperatures, and typically 0.8 times."}, "notes": ["The mesh of phonons stands for a supercell 12 Å wide. The electrons' smearing of 0.4 eV, with which the phonons were calculated, can hide a weak charge-density wave. For the sums over the Fermi surface, the phonons and their coupling were interpolated onto a much denser mesh.", "A transition temperature of zero means that none was found down to 0.1 K.", "Our own script gets the gap at 0 K, which is Δ and not 2Δ, from the isotropic transition by Mitrović's fit, the coherence length from that gap, and the penetration depth from λ and the plasma energy, as means over directions for a crystal without defects.", "It's in PBEsol since we don't run r²SCAN's linear response with spin–orbit coupling.", "The remaining notes are on the crystal's structure and ground state.", "The measured crystal that matches it was made under high pressure, and may be only metastable at normal pressure.", "A real form can lie above another if it is made at high pressure or temperature. DFT can also misrank two forms, as r²SCAN puts rutile above anatase, and hcp Co above bcc."], "caution": "Some of these results are doubtful; see the notes after them.", "structure": {"cell": {"a": 3.835, "c": 6.093}, "sites": [["Sn", "2a", 0, 0, 0], ["P", "2a", 0, 0, 0.4282]], "relaxed_in": "r²SCAN", "starting_structure": "a measured one from the Crystallography Open Database"}, "values": {"electron_phonon_coupling_lambda": 0.36, "lambda_by_the_element_that_moves": {"Sn": 0.16, "P": 0.2}, "three_lowest_branches_share_of_lambda_percent": 46, "most_strongly_coupled_share_of_the_zone_that_gives_half_of_lambda_percent": 39, "superconducting_temperature_K": 0.11, "superconducting_temperature_at_other_mu_star_K": {"0.10": 0.34, "0.16": 0}, "superconducting_temperature_anisotropic_K": 0.15, "superconducting_temperature_by_mcmillans_formula_K": 0.14, "superconducting_temperature_by_allen_and_dynes_formula_K": 0.14, "superconducting_gap_meV": 0.017, "london_penetration_depth_nm": 31, "coherence_length_nm": 12000, "sommerfeld_coefficient_with_phonon_enhancement_mJ_per_K2_per_mol_of_formula_units": 1.6, "states_of_both_spins_at_fermi_level_per_eV_per_atom": 0.26, "plasma_energy_eV": 7.5, "root_mean_square_fermi_speed_1e6_m_per_s": 1.34, "coupling_weighted_logarithmic_mean_phonon_energy_meV": 17, "coupling_weighted_root_mean_square_phonon_energy_meV": 22, "lambda_times_mean_square_phonon_energy_meV2": 180, "phonon_energy_below_which_half_of_lambda_lies_meV": 25, "highest_phonon_energy_meV": 34}, "measured": ["Measured on SnP (Fm-3m): superconducting temperature 2.8 K."], "ground_state": {"method": "r²SCAN", "program": "dft", "energy_above_hull_meV_per_atom": 41, "magnetic_order": "none"}, "notes_on_the_results": {"notes": ["The values aren't for the structure given, but for the one to which it relaxes again in PBEsol without spin–orbit coupling, where its volume is 3.3% smaller and its cell's proportions change by 2%.", "The anisotropic transition temperature is from equations that let the gap vary over the Fermi surface, and follow the density of states away from the Fermi level. At a quarter of that temperature, the middle 90% of the states at the Fermi level have gaps of 0.010 to 0.027 meV, a spread of 81% of their mean. With a transition under 1 K, that spread is unsure, and isn't among the values.", "With an eighth of the points on the mesh for the Fermi surface, λ comes out within 1%, and the transition within 0.1 K. The full mesh's density of states is within 3% of the converged one. The phonons' own mesh wasn't refined. At q = (0.5, 0, 0.5) in the reciprocal axes of the cell that is given, where a distortion would double the primitive cell, the phonons are merely interpolated, so an instability there could be missed.", "The remaining notes are on the crystal's structure and ground state.", "The crystal lies 41 meV per atom above another structure of this formula, one from our own calculations in space group P-3."]}, "run_times": {"this_property": ["PBEsol single point (2 atoms, 200 k-points): 4 s on 4 vCPUs (Intel Xeon).", "PBEsol relaxation, 2 runs (2 atoms, 6 steps): 15 s (2,000 k-points) and 21 s (17×17×17 k-mesh) on 4 vCPUs (Intel Xeon).", "PBEsol+SOC DFPT electron–phonon coupling with its ground state, Boltzmann resistivity and Eliashberg equations (2 atoms, 864 k-points, 32-point q-mesh, 16,384-point fine k- and q-mesh): 33 min on 60 vCPUs (Intel Xeon).", "Together these used 33 vCPU-hours."]}}